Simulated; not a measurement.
{"formula": "Ca4MgSi2N6", "space_group": "Fddd", "property": "point defect", "of": {"defect": "N vacancy", "site": ["N", "16f", 0.125, 0.4852, 0.125]}, "method": {"name": "r²SCAN supercell at one k-point, searched from several starting structures in PBEsol, corrected for its size, and set against HSE06's band edges", "program": "VASP 6.6.1, with our DFT code for the band edges and the permittivity, and pydefect 0.10.1 for the correction", "known_error": "Seven anion vacancies' levels were 0.6 eV from measured ones on average; formation energies were 0.5 eV off for Schottky and Frenkel pairs, nearly all in halides, and a like calculation of neutral oxygen vacancies was 0.8 eV off."}, "notes": ["Charges from +3 to −1 were calculated, in a supercell of 78 atoms whose images lie 9.6 Å apart. There, at one mean-value k-point, away from Γ, VASP relaxed twelve defect structures with PBEsol, and then, with r²SCAN, the best at each charge that the defect held. A relaxation stops, often at its first step in the second functional, once it is predicted to gain under 4 meV more in the first or 8 meV in the second, and that gain is counted. One that runs out of steps may have up to 50 meV left. The size correction (after Kumagai and Oba) uses a static permittivity of 13 to 35 by axis. Of two sites it is on the one that is lowest at a charge of +3, by 0.16 eV in PBEsol. Its other charges were started only there, and on another site its levels may differ.", "The remaining notes are on the crystal's structure and ground state.", "The gap in r²SCAN is typically 20 to 30% too narrow, by our tests."], "values": {"host_band_gap_eV": 3.65, "stable_charges": [3, 2, 1, 0, -1], "transition_levels": [{"charges": "+3/+2", "above_valence_band_eV": 0.3, "below_conduction_band_eV": 3.34}, {"charges": "+2/+1", "above_valence_band_eV": 0.67, "below_conduction_band_eV": 2.98}, {"charges": "+1/0", "above_valence_band_eV": 2.66, "below_conduction_band_eV": 0.98}, {"charges": "0/-1", "above_valence_band_eV": 3.44, "below_conduction_band_eV": 0.21}], "formation_energy_with_fermi_level_at_valence_band_top_eV": {"+3": -1.99, "+2": -1.69, "+1": -1.02, "0": 1.64, "-1": 5.08}, "formation_energy_with_fermi_level_in_mid_gap_eV": 0.81, "growth_for_these_energies": {"favours_the_defect": "most", "chemical_potentials_from_elements_at_0_K_eV": {"N": -2.29}, "in_equilibrium_with": ["solid Ca₅Si₂N₆ from the Materials Project", "solid CaMg₃SiN₄ from the Materials Project", "solid CaMgSi from the Materials Project"]}, "opposite_growth": {"chemical_potentials_from_elements_at_0_K_eV": {"N": -1.03}, "in_equilibrium_with": ["N₂ gas at 1000 K and 1 bar"], "adds_to_formation_energy_eV": 1.26}, "unpaired_electrons": {"+3": 0, "+2": 1, "+1": 0, "0": 1, "-1": 0}, "capture_of_a_carrier": {"charge_before": 0, "captures": "hole", "zero_phonon_line_eV": 2.66, "relaxation_energy_eV": 0.84, "mean_phonon_energy_meV": 57, "huang_rhys_factor": 14.9, "classical_barrier_to_nonradiative_capture_eV": 0.98, "emission_peak_if_radiative_eV": 1.82, "emission_width_at_300_K_eV": 0.58}}, "structure": {"origin_choice": 2, "cell": {"a": 7.559, "b": 9.624, "c": 19.273}, "sites": [["Ca", "16g", 0.125, 0.125, 0.2876], ["Ca", "16g", 0.125, 0.125, 0.4729], ["Mg", "8a", 0.125, 0.125, 0.125], ["Si", "16e", 0.4682, 0.125, 0.125], ["N", "16f", 0.125, 0.4852, 0.125], ["N", "32h", 0.0884, 0.371, 0.4481]], "relaxed_in": "r²SCAN", "starting_structure": "a guess, made by putting other elements into another crystal's structure, and relaxing or resizing it with learned potentials"}, "ground_state": {"method": "r²SCAN", "program": "our DFT code", "energy_above_hull_meV_per_atom": 0, "magnetic_order": "none"}, "notes_on_the_results": {"notes": ["Aligned by the mean electrostatic potential, HSE06's valence-band top lies 0.52 eV below r²SCAN's, and its conduction-band bottom 0.07 eV above r²SCAN's, whose gap is 3.05 eV with the supercell's settings. Unless it is said below, a deep level stays put while those edges move, so its depth changes by that edge's shift.", "At a charge of +3, its 2 nearest Si (at first 1.79 Å away) move about 0.3 Å outwards. At a charge of +2, with one unpaired electron and 70% of the atoms' spin on five N, its 2 nearest Si (at first 1.79 Å away) move about 0.15 Å outwards. At a charge of +1, its 2 nearest Si (at first 1.79 Å away) move about 0.05 Å outwards. At a charge of 0, with one unpaired electron, its 2 nearest Si (at first 1.79 Å away) move about 0.05 Å outwards. At a charge of −1, its 2 nearest Si (at first 1.79 Å away) move about 0.05 Å outwards.", "At a charge of 0 the defect can capture a hole from the valence-band top, which frees 2.66 eV. The atoms then move, by 2.1 amu^½ Å in mass-weighted distance, and give 0.84 eV to phonons, so the emission peaks at 1.82 eV. Of that relaxation, 0.31 eV is the correction for the cell's size, mostly for the ions' polarisation beyond it. The motion and its forces are only those within the cell. By the forces that set off that motion, the phonons' mean energy is 57 meV, and so the Huang–Rhys factor is 15. That makes the band 0.52 eV wide at half its height in the cold, and 0.58 eV at 300 K. The two states' parabolas cross 0.98 eV up, which is the classical barrier to capture without light. Any error in HSE06's gap passes into these energies. Stiff modes rule the phonons' mean energy, so the Huang–Rhys factor is a lower bound. The hole is taken from its band's edge, though by this method it first traps itself in this crystal, by perhaps 0.16 eV, which would lower the zero-phonon line by as much. In our tests in GaN, this method's emission peaks were 0.15 to 0.9 eV too low.", "N₂ is taken as no richer than at 1000 K and 1 bar, and all else is at 0 K. With the Fermi level less than 1.02 eV above the valence-band top its energy is below zero, so it would form until it had pushed the Fermi level back.", "The level (+3/+2) lies inside r²SCAN's own valence band, and would leave the gap if it moved with that edge to HSE06's. By this method, the last hole at a charge of +3 is bound hardly more deeply, if at all, than one that traps itself in the perfect crystal, which gains perhaps 0.16 eV with its self-interaction avoided. So it may belong or pass to the host, and that charge may not be stable. HSE06 often makes so wide a gap too narrow, by a few tenths of an eV or, in the widest, by over 2 eV, so levels may lie further from one edge or both than is given, and one just inside the true gap may be missed. The edges' error also passes into the formation energies of charged states, and of those with a shallow or localised carrier."]}, "run_times": {"this_property": ["Our DFT code, r²SCAN single point (26 atoms, 32 k-points): 11 s on 4 vCPUs (AMD EPYC).", "Our DFT code, HSE06 single point with band energies (26 atoms, 3×3×3 k-mesh, bands at 4 k-points): 97 s on 16 vCPUs (AMD EPYC).", "Our DFT code, r²SCAN single point with band energies (26 atoms, 63 k-points, bands at 4 k-points): 18 s on 4 vCPUs (AMD EPYC).", "Our DFT code, r²SCAN DFPT Γ-point phonons, permittivity and Born charges with their ground state (26 atoms, 32 k-points, further k-points of its own for the field's response): 43 s on 16 vCPUs (AMD EPYC).", "pydefect, finite-size charge corrections, 15 runs: 2 to 4 s each on 4 vCPUs, summing to 39 s.", "Its runs, timed or not, include those on the perfect crystal, and any on an element, but not those behind its hull of competing phases."]}}